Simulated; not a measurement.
{"formula": "Ba2Mg2As3", "space_group": "C2/m", "property": "infrared spectrum", "method": {"name": "r²SCAN+rVV10, from the harmonic vibrations at Γ and the Born charges, with the response to a field in r²SCAN", "program": "dft", "known_error": "In our tests of r²SCAN on 200 measured infrared and Raman lines of 41 crystals, half of the frequencies were within 1.6% and nine in ten within 7%, soft ones worst, but no intensity was compared with a measurement."}, "notes": ["By symmetry, the optical modes are 14Ag + 7Bg, seen in Raman spectra alone; and 6Au + 12Bu, seen in infrared spectra alone.", "Only a few kinds of bond are examined in naming a mode's motion, so it may also stretch others.", "The lines are at their harmonic, transverse frequencies. Stability away from Γ wasn't calculated. Intensities are areas, averaged over directions and for a mole of the formula as it's written. A relative one has the largest as 100, and is null where symmetry forbids the line. Brackets give the direction of the field that is absorbed. Only the main shares of the kinetic energy are given."], "caution": "The crystal's structure or ground state is in some doubt; see the notes after the results.", "structure": {"cell": {"a": 17.202, "b": 4.517, "c": 12.689, "beta": 126.27}, "sites": [["Ba", "4i", 0.113, 0, 0.4607], ["Ba", "4i", 0.2294, 0, 0.8311], ["Mg", "4i", 0.0856, 0, 0.1509], ["Mg", "4i", 0.4642, 0, 0.1825], ["As", "4i", 0.109, 0, 0.9583], ["As", "4i", 0.3507, 0, 0.7058], ["As", "4i", 0.4325, 0, 0.3802]], "relaxed_in": "r²SCAN+rVV10", "starting_structure": "a calculated one, made by putting other elements into a structure from the Materials Project or the Crystallography Open Database and relaxing it with the learned potential PET-OMat"}, "values": {"infrared_active_lines": 18, "strongest_line_cm-1": 240, "its_intensity_km_per_mol": 391, "total_intensity_km_per_mol": 1995, "highest_polar_longitudinal_frequency_cm-1": 306, "lines": [{"frequency_cm-1": 62, "symmetry": "Au (∥ b)", "relative_intensity": 0, "raman_active": false, "kinetic_energy": "Ba 88%"}, {"frequency_cm-1": 62, "symmetry": "Bu (⊥ b)", "relative_intensity": 3, "raman_active": false, "kinetic_energy": "Ba 78%"}, {"frequency_cm-1": 63, "symmetry": "Bg", "relative_intensity": null, "raman_active": true, "kinetic_energy": "Ba 56%, As 43%"}, {"frequency_cm-1": 68, "symmetry": "Bg", "relative_intensity": null, "raman_active": true, "kinetic_energy": "Ba 56%, As 37%"}, {"frequency_cm-1": 73, "symmetry": "Ag", "relative_intensity": null, "raman_active": true, "kinetic_energy": "Ba 69%, As 22%"}, {"frequency_cm-1": 73, "symmetry": "Bg", "relative_intensity": null, "raman_active": true, "kinetic_energy": "Ba 51%, As 49%"}, {"frequency_cm-1": 74, "symmetry": "Ag", "relative_intensity": null, "raman_active": true, "kinetic_energy": "Ba 88%"}, {"frequency_cm-1": 83, "symmetry": "Ag", "relative_intensity": null, "raman_active": true, "kinetic_energy": "Ba 73%, As 22%"}, {"frequency_cm-1": 87, "symmetry": "Au (∥ b)", "relative_intensity": 3, "raman_active": false, "kinetic_energy": "As 69%, Ba 19%"}, {"frequency_cm-1": 91, "symmetry": "Bu (⊥ b)", "relative_intensity": 2, "raman_active": false, "kinetic_energy": "Ba 70%, As 27%"}, {"frequency_cm-1": 93, "symmetry": "Ag", "relative_intensity": null, "raman_active": true, "kinetic_energy": "Ba 60%, As 32%"}, {"frequency_cm-1": 94, "symmetry": "Bg", "relative_intensity": null, "raman_active": true, "kinetic_energy": "As 52%, Ba 32%, Mg 16%"}, {"frequency_cm-1": 104, "symmetry": "Bu (⊥ b)", "relative_intensity": 41, "raman_active": false, "kinetic_energy": "Ba 48%, As 47%"}, {"frequency_cm-1": 105, "symmetry": "Au (∥ b)", "relative_intensity": 50, "raman_active": false, "kinetic_energy": "As 58%, Ba 40%"}, {"frequency_cm-1": 112, "symmetry": "Bu (⊥ b)", "relative_intensity": 26, "raman_active": false, "kinetic_energy": "As 71%, Ba 26%"}, {"frequency_cm-1": 113, "symmetry": "Bg", "relative_intensity": null, "raman_active": true, "kinetic_energy": "As 81%"}, {"frequency_cm-1": 113, "symmetry": "Ag", "relative_intensity": null, "raman_active": true, "kinetic_energy": "As 55%, Ba 42%"}, {"frequency_cm-1": 115, "symmetry": "Bu (⊥ b)", "relative_intensity": 41, "raman_active": false, "kinetic_energy": "As 61%, Ba 37%"}, {"frequency_cm-1": 119, "symmetry": "Ag", "relative_intensity": null, "raman_active": true, "kinetic_energy": "As 84%"}, {"frequency_cm-1": 123, "symmetry": "Au (∥ b)", "relative_intensity": 0, "raman_active": false, "kinetic_energy": "As 85%"}, {"frequency_cm-1": 129, "symmetry": "Ag", "relative_intensity": null, "raman_active": true, "kinetic_energy": "As 60%, Ba 34%"}, {"frequency_cm-1": 130, "symmetry": "Bu (⊥ b)", "relative_intensity": 21, "raman_active": false, "kinetic_energy": "As 67%, Ba 29%"}, {"frequency_cm-1": 143, "symmetry": "Bu (⊥ b)", "relative_intensity": 13, "raman_active": false, "kinetic_energy": "As 89%"}, {"frequency_cm-1": 152, "symmetry": "Ag", "relative_intensity": null, "raman_active": true, "kinetic_energy": "As 77%"}, {"frequency_cm-1": 160, "symmetry": "Bu (⊥ b)", "relative_intensity": 10, "raman_active": false, "kinetic_energy": "As 83%"}, {"frequency_cm-1": 166, "symmetry": "Ag", "relative_intensity": null, "raman_active": true, "kinetic_energy": "As 95%"}, {"frequency_cm-1": 194, "symmetry": "Bu (⊥ b)", "relative_intensity": 38, "raman_active": false, "kinetic_energy": "Mg 78%, As 20%", "motion": "stretches Mg–As"}, {"frequency_cm-1": 197, "symmetry": "Ag", "relative_intensity": null, "raman_active": true, "kinetic_energy": "Mg 77%, As 19%", "motion": "stretches Mg–As"}, {"frequency_cm-1": 219, "symmetry": "Bu (⊥ b)", "relative_intensity": 50, "raman_active": false, "kinetic_energy": "Mg 81%, As 17%", "motion": "stretches Mg–As"}, {"frequency_cm-1": 229, "symmetry": "Ag", "relative_intensity": null, "raman_active": true, "kinetic_energy": "As 82%, Mg 17%", "motion": "stretches As–As"}, {"frequency_cm-1": 232, "symmetry": "Bg", "relative_intensity": null, "raman_active": true, "kinetic_energy": "Mg 76%, As 23%", "motion": "stretches Mg–As"}, {"frequency_cm-1": 240, "symmetry": "Au (∥ b)", "relative_intensity": 100, "raman_active": false, "kinetic_energy": "Mg 79%, As 21%", "motion": "stretches Mg–As"}, {"frequency_cm-1": 241, "symmetry": "Ag", "relative_intensity": null, "raman_active": true, "kinetic_energy": "Mg 77%, As 21%", "motion": "stretches Mg–As"}, {"frequency_cm-1": 262, "symmetry": "Au (∥ b)", "relative_intensity": 19, "raman_active": false, "kinetic_energy": "Mg 86%", "motion": "stretches Mg–As"}, {"frequency_cm-1": 265, "symmetry": "Ag", "relative_intensity": null, "raman_active": true, "kinetic_energy": "Mg 90%", "motion": "stretches Mg–As"}, {"frequency_cm-1": 265, "symmetry": "Bg", "relative_intensity": null, "raman_active": true, "kinetic_energy": "Mg 85%", "motion": "stretches Mg–As"}, {"frequency_cm-1": 272, "symmetry": "Bu (⊥ b)", "relative_intensity": 48, "raman_active": false, "kinetic_energy": "Mg 90%", "motion": "stretches Mg–As"}, {"frequency_cm-1": 296, "symmetry": "Bu (⊥ b)", "relative_intensity": 45, "raman_active": false, "kinetic_energy": "Mg 85%", "motion": "stretches Mg–As"}, {"frequency_cm-1": 310, "symmetry": "Ag", "relative_intensity": null, "raman_active": true, "kinetic_energy": "Mg 88%", "motion": "stretches Mg–As"}]}, "ground_state": {"method": "r²SCAN+rVV10", "program": "dft", "energy_above_hull_meV_per_atom": 8, "magnetic_order": "none"}, "notes_on_the_results": {"notes": ["The Born charges, as means over directions and each element's atoms, are 2.64 for Ba, 1.69 for Mg and −2.88 for As. A line's dipole needn't follow from the mean Born charges, since their principal values run from 2.31 to 3.37 for Ba, from 1.34 to 1.92 for Mg and from −3.50 to −2.30 for As.", "The remaining notes are on the crystal's structure and ground state.", "At its size, the gap in r²SCAN+rVV10 is typically 20 to 40% too narrow, by our tests, and can be under half the real one."]}, "run_times": {"this_property": ["r²SCAN+rVV10 finite-difference Γ-point phonons with their ground state (14 atoms, 108 k-points): 6.6 min on 16 vCPUs (Intel Xeon).", "r²SCAN DFPT permittivity and Born charges with their ground state (14 atoms, 108 k-points, further k-points of its own for the field's response): 3.8 min on 16 vCPUs (Intel Xeon).", "Together these used 2.8 vCPU-hours."]}}